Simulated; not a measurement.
{"material": "TiRe", "space_group": "Pm-3m (221)", "method": "Plane-wave PAW DFT in our DFT code, on a perfect, fully ordered crystal, which may really be disordered, or stable only at another pressure or temperature. The main method, r²SCAN, relaxed it at 0 K within its space group, and searched its primitive cell for a lower electronic or magnetic state. Its Fermi surface is in r²SCAN, PBEsol, LAK (the meta-GGA of Lebeda, Aschebrock and Kümmel), HSE06 and r²SCAN with spin–orbit coupling, all from that structure and any moments, with no further search. Spin–orbit coupling is left out unless it's named. The interpolated bands were cut into sheets at a row of energies, for a thermal mean at 295 K, and Chambers's formula was summed over the electrons' semiclassical orbits on them, without magnetic breakdown. Except in any section on phonons, the scattering isn't calculated. Every state is assumed to have either the same mean free path λ or the same relaxation time, whose size then cancels from the weak-field Hall coefficient.", "definitions": "The Hall tensor R is that of E = (R B) × J, and is negative for electrons. Its mean is a third of its trace. The Hall density is 1/|eR|, from that mean, and counts the carriers only for a single round pocket. ρλ is the resistivity times an equal path, and its mean is that of the mean conductivity. The Hall mobility is the size of the mean R over the mean resistivity, so in an anisotropic metal it mixes directions. It's left out where the anisotropy is extreme, or puts it above the mobility for every choice of axes. The ballistic conductance is per area of the named plane. x lies along a, y in the plane of a and b, and z at right angles to both.", "tests": "Our tests, as shares of a Hall tensor's largest component (or of 0.5e-10 m³/C, if that is more), for assumed scattering: in the main method, finer meshes and sheets moved about 4,000 metals' tensors at 0 K by a median 0.3%, about one in 100 by over 10%, and the worst by 56%. Our own sum over the triangles stands in for the orbits where the usual sheets failed, where ρλ differs over tenfold between directions, or where the tensors at 0 and 295 K lie very far apart. In PBEsol, VASP with BoltzTraP2 repeated 131 cells of up to 8 atoms within a median 2.5% for equal paths and 5% for equal times, though a tenth were over about 20% off, and the worst 73%. The finer settings moved the mean transverse magnetoresistance at 100 T nm by a median 0.3% of itself and up to 20%, where it's over 0.001%. HSE06's k-mesh is twice as coarse as the others', and neither it nor the phonons' meshes were tested.", "lab_check": "Our Hall coefficients missed their lab check, which was fixed beforehand for equal paths. In 15 nonmagnetic compounds at room temperature, two of them silicides and none an aluminide, the main method's differed from the measured ones by a median 59%, with one sign wrong, and 5 of 14 elements' signs were wrong too. For equal times the compounds' differed by 57%, with no sign wrong. With the phonons' own scattering they differed by 39%, with no sign wrong, in the 14 that gave a value. Most of the measurements are of films or were read off figures, and three doubtful ones were left out. Other studies of three of our worst misses, which we looked for only afterwards, differ from those used by up to tenfold and lie nearer to ours, so these figures may overstate our errors up to twofold.", "series": ["Crystals in Pm-3m with 1 Ti and 1 X in the primitive cell: Hall coefficients"], "doubts": ["Some of these results are doubtful; see the notes after them."], "with_the_phonons'_scattering": {"method": "The linearised Boltzmann equation was solved at 295 K, at each functional's own 0 K lattice and without spin–orbit coupling, with harmonic phonons and their couplings from density-functional perturbation theory. It leaves out thermal expansion, anharmonicity, defects and all other scattering. The mean free path is ρλ over the resistivity, averaged over three axes.", "by_method": {"r²SCAN": {"Hall_coefficient_1e-10_m3_C": 1.63, "resistivity_uohm_cm": 6.56, "mean_free_path_nm": 9.55, "Hall_mobility_cm2_V_s": 25.0, "cell_lengths_A": [3.104, 3.104, 3.104]}, "PBEsol": {"Hall_coefficient_1e-10_m3_C": 1.53, "resistivity_uohm_cm": 5.33, "mean_free_path_nm": 11.6, "Hall_mobility_cm2_V_s": 29.0, "cell_lengths_A": [3.084, 3.084, 3.084]}, "RPBE": {"Hall_coefficient_1e-10_m3_C": 1.7, "resistivity_uohm_cm": 6.66, "mean_free_path_nm": 9.61, "Hall_mobility_cm2_V_s": 26.0, "cell_lengths_A": [3.136, 3.136, 3.136]}}, "the_resistivity's_lab_check": "This method missed its lab check. At room temperature the main method differed from the measured phonon-limited resistivities of 10 compounds by a factor of 1.6 on average (7 too low). Studies of one compound can differ by 70%. It differed from 16 less certain values, most of which include defects' resistance, by a factor of 1.9 on average (15 too low)."}, "Hall_coefficient_at_295_K_for_assumed_scattering_1e-10_m3_C": {"r²SCAN": {"equal_mean_free_paths": 1.71, "equal_relaxation_times": 1.31}, "PBEsol": {"equal_mean_free_paths": 1.56, "equal_relaxation_times": 1.26}, "LAK": {"equal_mean_free_paths": 1.75, "equal_relaxation_times": 1.29}, "HSE06": {"equal_mean_free_paths": 1.76, "equal_relaxation_times": 1.33}, "r²SCAN with spin–orbit coupling": {"equal_mean_free_paths": 1.71, "equal_relaxation_times": 1.28}}, "its_mean_for_equal_paths": {"sign": "All 5 methods with a value have it positive, though they share that assumption.", "range_across_methods_1e-10_m3_C": 0.2, "as_percent_of_their_mean_size": 12.0}, "from_that_mean": {"r²SCAN": {"sign": "as of holes", "Hall_density_1e22_per_cm3": 3.65, "Hall_density_per_atom": 0.546, "Hall_mobility_for_each_nm_of_path_cm2_V_s": 2.73}, "PBEsol": {"sign": "as of holes", "Hall_density_1e22_per_cm3": 4.01, "Hall_density_per_atom": 0.599, "Hall_mobility_for_each_nm_of_path_cm2_V_s": 2.48}, "LAK": {"sign": "as of holes", "Hall_density_1e22_per_cm3": 3.57, "Hall_density_per_atom": 0.533, "Hall_mobility_for_each_nm_of_path_cm2_V_s": 2.83}, "HSE06": {"sign": "as of holes", "Hall_density_1e22_per_cm3": 3.55, "Hall_density_per_atom": 0.53, "Hall_mobility_for_each_nm_of_path_cm2_V_s": 2.8}, "r²SCAN with spin–orbit coupling": {"sign": "as of holes", "Hall_density_1e22_per_cm3": 3.65, "Hall_density_per_atom": 0.546, "Hall_mobility_for_each_nm_of_path_cm2_V_s": 2.57}}, "by_band_in_r²SCAN_for_equal_paths": {"about": "The bands near the Fermi level, upwards in energy, but for those with next to no part. Two that a screw axis sticks together on a face of the zone count as one.", "bands": [{"percent_of_the_conductivity": 1.3, "part_of_the_mean_Hall_coefficient_1e-10_m3_C": 0.081}, {"percent_of_the_conductivity": 24.4, "part_of_the_mean_Hall_coefficient_1e-10_m3_C": 0.676}, {"percent_of_the_conductivity": 74.3, "part_of_the_mean_Hall_coefficient_1e-10_m3_C": 0.952}]}, "magnetoresistance": {"about": "The rise of the resistivity in a field, in % and to no finer than 0.001, for equal paths. It depends only on the field times the path. A mean is over fields and currents along x, y and z. These values have no lab check.", "transverse_mean": {"r²SCAN": {"100 T nm": 0.32, "1000 T nm": 11.0}, "PBEsol": {"100 T nm": 0.36, "1000 T nm": 12.0}, "LAK": {"100 T nm": 0.31, "1000 T nm": 12.0}, "HSE06": {"100 T nm": 0.29, "1000 T nm": 11.0}, "r²SCAN with spin–orbit coupling": {"100 T nm": 0.17, "1000 T nm": 9.1}}, "longitudinal_mean": {"r²SCAN": {"100 T nm": 0.079, "1000 T nm": 1.9}, "PBEsol": {"100 T nm": 0.076, "1000 T nm": 1.8}, "LAK": {"100 T nm": 0.075, "1000 T nm": 1.9}, "HSE06": {"100 T nm": 0.073, "1000 T nm": 1.8}, "r²SCAN with spin–orbit coupling": {"100 T nm": 0.023, "1000 T nm": 0.84}}}, "Fermi_surface": {"r²SCAN": {"rho_lambda_1e-16_ohm_m2": 6.27, "mean_speed_1e5_m_s": 7.72, "ballistic_conductance_1e15_S_m2": {"(001)": 1.22, "(110)": 1.18, "(111)": 1.19}}, "PBEsol": {"rho_lambda_1e-16_ohm_m2": 6.27, "mean_speed_1e5_m_s": 7.71, "ballistic_conductance_1e15_S_m2": {"(001)": 1.22, "(110)": 1.18, "(111)": 1.19}}, "LAK": {"rho_lambda_1e-16_ohm_m2": 6.19, "mean_speed_1e5_m_s": 7.33, "ballistic_conductance_1e15_S_m2": {"(001)": 1.24, "(110)": 1.2, "(111)": 1.2}}, "HSE06": {"rho_lambda_1e-16_ohm_m2": 6.28, "mean_speed_1e5_m_s": 8.39, "ballistic_conductance_1e15_S_m2": {"(001)": 1.22, "(110)": 1.18, "(111)": 1.18}}, "r²SCAN with spin–orbit coupling": {"rho_lambda_1e-16_ohm_m2": 6.65, "mean_speed_1e5_m_s": 7.4, "ballistic_conductance_1e15_S_m2": {"(001)": 1.17, "(110)": 1.1, "(111)": 1.11}}}, "at_0_K": {"Hall_coefficient_1e-10_m3_C": {"r²SCAN": {"equal_mean_free_paths": 1.74, "equal_relaxation_times": 1.3}}, "largest_change_of_a_component_with_finer_meshes_and_sheets_in_r²SCAN": {"equal_mean_free_paths": {"1e-10_m3_C": 0.001, "percent_of_the_largest_component": 0.1}, "equal_relaxation_times": {"1e-10_m3_C": 0.002, "percent_of_the_largest_component": 0.2}}}, "copper_calculated_likewise": {"Hall_coefficient_at_295_K_1e-10_m3_C": {"with_the_phonons'_scattering": {"r²SCAN": -0.399, "PBEsol": -0.389, "RPBE": -0.477}, "equal_mean_free_paths": {"r²SCAN": -0.357, "PBEsol": -0.358, "LAK": -0.35, "HSE06": -0.375}, "equal_relaxation_times": {"r²SCAN": -0.452, "PBEsol": -0.453, "LAK": -0.444, "HSE06": -0.472}}, "transverse_magnetoresistance_at_100_T_nm_percent": {"r²SCAN": 0.027, "PBEsol": 0.027, "LAK": 0.027, "HSE06": 0.028}}, "structure_in_r²SCAN": {"conventional_cell": {"lengths_A": [3.1036, 3.1036, 3.1036], "angles_deg": [90.0, 90.0, 90.0]}, "primitive_vectors_A": [[3.1036, 0.0, 0.0], [0.0, 3.1036, 0.0], [0.0, 0.0, 3.1036]], "fractional_sites": [["Ti", 0.0, 0.0, 0.0], ["Re", 0.5, 0.5, 0.5]]}, "notes_on_the_results": {"doubts": ["In HSE06 the program warned of a possible lower state, with a gap or unpaired spins, though true metals can get that warning too. None was searched for."]}, "run_times": ["r²SCAN relaxation of the crystal, with a search for lower electronic states, in our DFT code (2 atoms): 40 s on 32 vCPUs (Intel Xeon).", "r²SCAN Fermi sheets at 295 K, with their orbits in a magnetic field, in our DFT code (2 atoms): 42 s on 16 vCPUs (Intel Xeon).", "r²SCAN Fermi sheets at 0 K, with their orbits in a magnetic field, in our DFT code, 2 runs (2 atoms): 12 to 30 s each on 16 vCPUs (Intel Xeon).", "PBEsol Fermi sheets at 295 K, with their orbits in a magnetic field, in our DFT code (2 atoms): 44 s on 16 vCPUs (Intel Xeon).", "LAK Fermi sheets at 295 K, with their orbits in a magnetic field, in our DFT code (2 atoms): 35 s on 16 vCPUs (AMD EPYC).", "HSE06 Fermi sheets at 295 K, with their orbits in a magnetic field, in our DFT code (2 atoms): 39 s on 16 vCPUs (AMD EPYC).", "r²SCAN with spin–orbit coupling Fermi sheets at 295 K, with their orbits in a magnetic field, in our DFT code (2 atoms): 47 s on 16 vCPUs (Intel Xeon).", "r²SCAN phonons and their Hall coefficient, in our DFT code (2 atoms): 228 s on 32 vCPUs (Intel Xeon).", "PBEsol relaxation of the crystal, with a search for lower electronic states, in our DFT code (2 atoms): 37 s on 32 vCPUs (Intel Xeon).", "PBEsol phonons and their Hall coefficient, in our DFT code (2 atoms): 304 s on 32 vCPUs (Intel Xeon).", "RPBE relaxation of the crystal, with a search for lower electronic states, in our DFT code (2 atoms): 13 s on 32 vCPUs (AMD EPYC).", "RPBE phonons and their Hall coefficient, in our DFT code (2 atoms): 171 s on 32 vCPUs (AMD EPYC 9755)."]}